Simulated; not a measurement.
{"formula": "Ag2GeS3", "space_group": "Cmc2_1", "property": "Seebeck coefficient against doping and temperature", "of": {"carriers": "electrons"}, "method": {"name": "Boltzmann equation at a constant relaxation time, on r²SCAN's bands with spin–orbit coupling", "program": "The DFT code and BoltzTraP2 26.3.1", "known_error": "In our tests on 18 doped crystals with gaps under 1 eV in r²SCAN, it missed 76 measured coefficients by 24 μV/K in the median, and nine in ten by under 100."}, "notes": ["BoltzTraP2 interpolated the bands from 151 k-points that symmetry leaves distinct, and misses further points near the edges by about 2 meV.", "Each mass is that of one parabolic band with as many electrons and the same conductivity or Seebeck coefficient. Those are of the electrons alone, and count the undoped crystal's own among them.", "The values without an axis are for grains of all orientations side by side.", "While one sign of carrier conducts, the coefficient depends on how the relaxation time changes with energy, and not on its length. The second set of values has scattering in proportion to the density of states, which in doped crystals missed measurements by more, nearly always falling short, and sometimes had the wrong sign.", "The highest power factor is sought among the dopings of 10¹⁷ to 10²¹ per cm³ that give the coefficient the carriers' own sign, and leave the Fermi level within 0.5 eV of the gap.", "Doping only moves the Fermi level in the static crystal's bands, which is crude at 10²¹ per cm³. Phonon drag and polarons are left out, and whether the crystal can be so doped or so heated isn't calculated.", "The remaining notes are on the crystal's structure and ground state.", "r²SCAN puts Cu's and Ag's filled d levels too high, so such a compound's gap is typically 0.6 to 1.1 eV too narrow, and can close."], "caution": "Some of these results are doubtful; see the notes after them.", "structure": {"cell": {"a": 11.823, "b": 7.039, "c": 6.45}, "sites": [["Ag", "8b", 0.1553, 0.1472, 0], ["Ge", "4a", 0, 0.3411, 0.4718], ["S", "4a", 0, 0.3587, 0.8354], ["S", "8b", 0.1563, 0.196, 0.389]], "relaxed_in": "r²SCAN", "starting_structure": "a calculated one from the Materials Project"}, "values": {"net_doping_per_cm3": [1e+18, 1e+19, 1e+20, 1e+21], "seebeck_coefficient_microvolt_per_K": {"300 K": [-280, -113, -32, null], "600 K": [-374, -189, -63, null], "900 K": [-425, -244, -96, null]}, "seebeck_coefficient_with_scattering_by_density_of_states_microvolt_per_K": {"300 K": [-226, -70, -3, null], "600 K": [-312, -130, -11, null], "900 K": [-363, -176, -27, null]}, "seebeck_coefficient_by_axis_microvolt_per_K": {"a": {"300 K": [-280, -112, -30, null], "600 K": [-373, -187, -59, null], "900 K": [-417, -240, -89, null]}, "b": {"300 K": [-280, -113, -31, null], "600 K": [-374, -188, -60, null], "900 K": [-424, -241, -90, null]}, "c": {"300 K": [-281, -114, -33, null], "600 K": [-376, -191, -67, null], "900 K": [-430, -247, -103, null]}}, "conductivity_over_relaxation_time_1e18_per_ohm_m_s": {"300 K": [0.14, 1.3, 8.8, null], "600 K": [0.13, 1.2, 8.4, null], "900 K": [0.11, 1.0, 7.5, null]}, "conductivity_over_relaxation_time_by_axis_1e18_per_ohm_m_s": {"a": {"300 K": [0.12, 1.1, 7.0, null], "600 K": [0.1, 0.97, 6.6, null], "900 K": [0.091, 0.84, 5.8, null]}, "b": {"300 K": [0.12, 1.1, 7.4, null], "600 K": [0.11, 1.0, 7.0, null], "900 K": [0.096, 0.88, 6.2, null]}, "c": {"300 K": [0.19, 1.7, 12, null], "600 K": [0.17, 1.6, 12, null], "900 K": [0.15, 1.4, 10, null]}}, "undoped_seebeck_coefficient_microvolt_per_K": {"600 K": -563, "900 K": -390}, "undoped_seebeck_coefficient_with_scattering_by_density_of_states_microvolt_per_K": {"600 K": -765, "900 K": -502}, "undoped_seebeck_coefficient_by_axis_microvolt_per_K": {"a": {"600 K": -378, "900 K": -290}, "b": {"600 K": -642, "900 K": -422}, "c": {"600 K": -648, "900 K": -437}}, "undoped_conductivity_over_relaxation_time_1e18_per_ohm_m_s": {"600 K": 0.00066, "900 K": 0.023}, "undoped_conductivity_over_relaxation_time_by_axis_1e18_per_ohm_m_s": {"a": {"600 K": 0.00061, "900 K": 0.021}, "b": {"600 K": 0.00054, "900 K": 0.019}, "c": {"600 K": 0.00083, "900 K": 0.03}}, "undoped_carriers_of_each_sign_per_cm3": {"600 K": 4500000000000000.0, "900 K": 1.9e+17}, "fermi_level_above_the_conduction_band_bottom_eV": {"300 K": [-0.01, 0.08, 0.32, null], "600 K": [-0.09, 0.05, 0.3, null], "900 K": [-0.2, -0.01, 0.27, null]}, "conductivity_mass_in_electron_masses": {"300 K": [0.2, 0.22, 0.32, null], "600 K": [0.23, 0.24, 0.34, null], "900 K": [0.26, 0.27, 0.38, null]}, "seebeck_mass_in_electron_masses": {"300 K": [0.19, 0.19, 0.23, null], "600 K": [0.2, 0.2, 0.23, null], "900 K": [0.21, 0.21, 0.25, null]}, "highest_power_factor_over_relaxation_time_1e10_W_per_m_K2_s": {"300 K": 1.7, "600 K": 4.5, "900 K": 7.7}, "doping_at_that_power_factor_per_cm3": {"300 K": 7e+18, "600 K": 2e+19, "900 K": 4e+19}, "seebeck_coefficient_at_that_power_factor_microvolt_per_K": {"300 K": -139, "600 K": -142, "900 K": -148}, "gap_of_these_bands_eV": 0.92}, "ground_state": {"method": "r²SCAN", "program": "dft", "energy_above_hull_meV_per_atom": 0, "magnetic_order": "none"}, "notes_on_the_results": {"notes": ["The bands have a gap of 0.92 eV, against a gap of 0.94 eV without spin–orbit coupling.", "Within 0.3 eV of their bottom, the conduction bands have minima at Γ (one valley).", "The undoped values hang on the gap, and the coefficient above all on the assumption that electrons and holes have the same relaxation time. At 600 K they hold only for a perfect crystal, since a real one's defects can outnumber so few carriers. At 600 K the coefficient can be tens of μV/K off, since the sums count no state over 18 kT from the Fermi level. At 300 K the gap is too wide for the sums to give them.", "A null Seebeck coefficient at one doping is where the Fermi level would lie over 0.5 eV beyond the gap, which wasn't calculated."]}, "run_times": {"this_property": ["r²SCAN+SOC single point with band energies, 4 runs (12 atoms, 72 k-points): from 38 s (bands at 35 k-points) to 3.6 min (bands at 99 k-points) on 16 vCPUs, summing to 6.6 min.", "BoltzTraP2, band interpolation and Boltzmann transport (12 atoms, 16 bands, 151 irreducible k-points): 11 s on 4 vCPUs (Intel Xeon).", "BoltzTraP2, band interpolation and search for valleys (12 atoms, 16 bands, 151 irreducible k-points): 8 s on 4 vCPUs (Intel Xeon).", "Together these used 1.8 vCPU-hours."]}}